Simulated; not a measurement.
{"formula": "CsDyZnTe3", "space_group": "Cmcm", "property": "relaxed structure and ground state", "method": {"name": "vdW-DF-cx", "program": "VASP 6.6.1", "in_general": "The crystal is relaxed with density functional theory in VASP, a plane-wave PAW code, using vdW-DF-cx, a nonlocal van der Waals functional, with spin. DFT starts from a learned potential's guess (PET-MAD or PET-OMat) where that lies near the starting structure, and from the starting structure too where the guess goes far. A few collinear magnetic orders are tried wherever a moment survives, and the relaxation keeps the starting symmetry unless such an order lowers it. All this is at 0 K, for perfectly ordered crystals, without zero-point energy, spin–orbit coupling or a Hubbard U. VASP gives the energies, forces and stresses, and our own optimiser moves the atoms and the cell, with the stress corrected for the finite cutoff.", "caveats": ["Holding 4f in the core can leave false steps in formation energy against La and Lu, which keep it in the valence. We haven't measured them in vdW-DF-cx. A frozen 4f shell overstates the lanthanides' contraction. In our r²SCAN tests against measured cells, insulators' volumes were typically 2% too large with Pr or Nd and 1 to 2% too small with Dy to Tm, against 0.5% too large with Y, La or Lu.", "Spin–orbit coupling, which is left out, may narrow this gap. In our tests on 257 tellurides, pooled over methods from PBE and r²SCAN to hybrids and G₀W₀, it took 0.2 eV off the gap in the median, and up to 0.6.", "Our PAW files hold the 4f electrons of Dy in the core, as those of a trivalent ion, so its 4f moments and levels are left out unless a method treats that shell by name."]}, "notes": ["Dy is calculated as trivalent, with its 4f electrons held in the core, so their moment and levels are left out.", "Holding 4f in the core can leave false steps in formation energy against La and Lu, which keep it in the valence. We haven't measured them in vdW-DF-cx. A frozen 4f shell overstates the lanthanides' contraction. In our r²SCAN tests against measured cells, insulators' volumes were typically 2% too large with Pr or Nd and 1 to 2% too small with Dy to Tm, against 0.5% too large with Y, La or Lu."], "structure": {"cell": {"a": 4.346, "b": 16.693, "c": 11.525}, "sites": [["Cs", "4c", 0, 0.2537, 0.25], ["Dy", "4a", 0, 0, 0], ["Zn", "4c", 0, 0.5393, 0.25], ["Te", "4c", 0, 0.9395, 0.25], ["Te", "8f", 0, 0.3762, 0.5559]], "relaxed_in": "vdW-DF-cx", "starting_structure": "a measured one from the Crystallography Open Database", "before_relaxation": {"space_group": "Cmcm", "cell": {"a": 4.384, "b": 16.709, "c": 11.619}, "sites": [["Cs", "4c", 0, 0.2558, 0.25], ["Dy", "4a", 0, 0, 0], ["Zn", "4c", 0, 0.5395, 0.25], ["Te", "4c", 0, 0.9411, 0.25], ["Te", "8f", 0, 0.3773, 0.5566]]}}, "values": {"volume_Å3_per_atom": 34.84, "density_g_per_cm3": 5.91, "formation_energy_eV_per_atom": -1.1, "band_gap_eV": 1.28, "least_direct_gap_eV": 1.28, "magnetic_order_without_4f_moments": "none"}, "measured": ["Measured at 153 K: a = 4.384 Å, b = 16.709 Å and c = 11.619 Å (Yao et al., Inorganic Chemistry, 2004; COD 4312033). The relaxed volume is 1.8% smaller. In the measured cell, the relaxed fractional coordinates put every atom within 0.04 Å of its measured place."], "notes_on_the_results": {"notes": ["Relaxed CsDyZnTe₃: space group Cmcm, 12 atoms in the primitive cell, 34.84 Å³ per atom, 5.91 g/cm³", "Neighbours: Cs has 8 Te (2 at 3.79, 4 at 3.80 and 2 at 4.08 Å). Dy has 6 Te (2 at 3.05 and 4 at 3.07 Å) [DyTe₆ octahedron]. Zn has 4 Te (2 at 2.65 and 2 at 2.74 Å) [ZnTe₄ tetrahedron, angles 105 to 116°]. Te1 has 2 Zn at 2.74 Å (105° apart), 2 Dy at 3.05 Å and 2 Cs at 3.79 Å. Te2 has 1 Zn at 2.65 Å, 2 Dy at 3.07 Å and 3 Cs (2 at 3.80 and 1 at 4.08 Å). The shortest Dy–Zn distance is 3.67 Å.", "Formation energy: −1.100 eV per atom, from bcc Cs (space group Im-3m), hcp Dy (space group P6_3/mmc), hcp Zn (space group P6_3/mmc) and trigonal Te (space group P3_121).", "Magnetism: no moments survive from a start with parallel spins. Dy's 4f moment is left out, since its 4f electrons are held in the core.", "Band gap (vdW-DF-cx): 1.28 eV, direct, at Γ. Spin–orbit coupling, which is left out, may narrow this gap. In our tests on 257 tellurides, pooled over methods from PBE and r²SCAN to hybrids and G₀W₀, it took 0.2 eV off the gap in the median, and up to 0.6."]}, "run_times": {"this_calculation": ["VASP, vdW-DF-cx single point, 2 runs (12 atoms): 1.7 min (12 k-points, spin-polarised, light settings) and 1.8 min (81 k-points) on 16 vCPUs.", "The learned potential PET-OMat, finite-difference Hessian to precondition DFT's relaxation (12 atoms): 8 s on 4 vCPUs (AMD EPYC).", "VASP, vdW-DF-cx relaxation (12 atoms, 12 k-points, 4 steps): 3.4 min on 16 vCPUs (AMD EPYC).", "VASP, vdW-DF-cx single point with band energies (12 atoms, 24 k-points, bands at 57 k-points): 2.4 min on 16 vCPUs (Intel Xeon).", "Together these used 2.5 vCPU-hours."]}}